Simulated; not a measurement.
{"formula": "BaPd3In2", "space_group": "Cmcm", "property": "electric field gradients and quadrupole couplings", "method": {"name": "r²SCAN", "program": "our DFT code", "known_error": "In our tests on 74 crystals, 83 quadrupole couplings of various elements lay typically 10% from the measured ones, and within 25% four times in five, though small ones can be far off."}, "notes": ["The gradients are for atoms at rest. Vzz is the tensor's principal value of largest size. A coupling is the size of eQVzz/h, for the isotope's tabulated quadrupole moment Q (Stone, IAEA, INDC(NDS)-0833, 2021). A site's number counts its element's sites in the structure's order.", "Spin–orbit coupling is left out, which can move the gradients at and beside In. In our tests it moved some heavy elements' by next to nothing, and Bi's in Bi₂Se₃ by over half."], "caution": "Some of these results are doubtful; see the notes after them.", "structure": {"cell": {"a": 10.904, "b": 8.739, "c": 5.898}, "sites": [["Ba", "4c", 0, 0.1918, 0.25], ["Pd", "4c", 0, 0.5749, 0.25], ["Pd", "8g", 0.1974, 0.7706, 0.25], ["In", "8e", 0.294, 0, 0]], "relaxed_in": "r²SCAN", "starting_structure": "a calculated one from the Alexandria database"}, "values": {"sites": {"Ba": {"Vzz_1e21_V_per_m2": 6.08, "asymmetry": 0.93, "isotope": "137Ba", "quadrupole_coupling_size_MHz": 34.7, "highest_NQR_line_MHz": 19.7}, "Pd1": {"Vzz_1e21_V_per_m2": -4.33, "asymmetry": 0.95, "isotope": "105Pd", "quadrupole_coupling_size_MHz": 69.2, "highest_NQR_line_MHz": 18.4}, "Pd2": {"Vzz_1e21_V_per_m2": 5.21, "asymmetry": 0.12, "isotope": "105Pd", "quadrupole_coupling_size_MHz": 83.2, "highest_NQR_line_MHz": 24.9}, "In": {"Vzz_1e21_V_per_m2": -5.01, "asymmetry": 0.39, "Vzz_axis": "along b", "isotope": "115In", "quadrupole_coupling_size_MHz": 93.4, "highest_NQR_line_MHz": 15.4}}}, "ground_state": {"method": "r²SCAN", "program": "our DFT code", "energy_above_hull_meV_per_atom": 59, "magnetic_order": "none"}, "notes_on_the_results": {"notes": ["By Löwdin's projections, In's p orbital along the axis of Vzz holds 0.75 electrons, and the two across it 0.70 each on average. These counts move charge from anions to cations, so they compare only between sites with like neighbours, and to about 0.03 electron. In our tests an imbalance of under 0.2 electron followed the gradient poorly.", "The gradient at Pd1 and Pd2 is what is left of large parts that cancel. In our repeats of gradients over 0.3 × 10²¹ V/m² that passed our other checks, our DFT code's and VASP's sizes differed by over a quarter at 3 of 36 sites of Pd and 12 of 55 of Pt.", "At Ba, Pd1 and Pd2, a coarser mesh of k-points may change the gradient by up to a quarter, or by 0.04 × 10²¹ V/m² where it is small.", "Where the asymmetry is near 1, Vzz's sign and axis say little.", "The remaining notes are on the crystal's structure and ground state.", "The crystal lies 59 meV per atom above another structure of this formula, one from our own calculations in space group P6mm."]}, "run_times": {"this_property": ["Our DFT code, r²SCAN single point with electric field gradients, 2 runs (12 atoms): 13 s (336 k-points) and 22 s (672 k-points) on 16 vCPUs (Intel Xeon).", "Our DFT code, r²SCAN single point (12 atoms, 336 k-points): 24 s on 16 vCPUs (Intel Xeon).", "Together these used 16 vCPU-minutes."]}}